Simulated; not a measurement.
{"formula": "BaBPO5", "space_group": "P3_121", "property": "surface energy and band edges", "of": {"face": "(1 1 -2 0)", "terminations": ["2 O, with 2 O at 0.78 Å and 2 O at 0.90 Å beneath it as cut", "2 B, with 2 O at 0.19 Å beneath it as cut"]}, "method": {"name": "r²SCAN on a slab", "program": "dft"}, "notes": ["The cut breaks 11.6 Ba–O (2.68 to 2.92 Å) and 2.3 B–O (1.52 Å) bonds per nm², for the two new faces together.", "The slab's two sides differ, so its energy and stress are their means, and any pair of numbers is in the order of the terminations.", "The slab is bare and stoichiometric. A learned potential (PET-OMat) chose its cut.", "The remaining notes are on the crystal's structure and ground state.", "The gap in r²SCAN is typically 20 to 30% too narrow, by our tests."], "caution": "Some of these results are doubtful; see the notes after them.", "structure": {"cell": {"a": 7.136, "c": 6.996}, "sites": [["Ba", "3a", 0.3939, 0, "1/3"], ["B", "3a", 0.9068, 0, "1/3"], ["P", "3b", 0.389, 0, "5/6"], ["O", "3b", 0.9596, 0, "5/6"], ["O", "6c", 0.1391, 0.3216, 0.0368], ["O", "6c", 0.1432, 0.5702, 0.2994]], "relaxed_in": "r²SCAN", "starting_structure": "a calculated one from the Materials Project", "slab": {"atoms": 120, "thickness_A": 17.8, "surface_cell": {"a": 7.0, "b": 12.36, "gamma": 90.0}}}, "values": {"mean_surface_energy_J_per_m2": null, "ionisation_energy_eV": null, "electron_affinity_eV": null}, "ground_state": {"method": "r²SCAN", "program": "dft", "energy_above_hull_meV_per_atom": 0, "magnetic_order": "none"}, "notes_on_the_results": {"notes": ["As cut, the slab has an electric field inside, from a polar cut or from charge that passes between its sides, and it wasn't relaxed. Another termination of this face needn't have one. Such a field tilts a slab's levels, and makes its energy depend on its thickness. So its figures are unreliable, and none is given as a value."], "on_the_method": {"known_error": "None applies, since it gives no value."}}, "run_times": {"this_property": ["The learned potential PET-OMat, first guess at the structure, which DFT may not use (24 atoms): 14 s on 4 vCPUs (AMD EPYC).", "The learned potential PET-OMat, screening and relaxations of candidate slabs, 3 runs (at most 128 atoms): from 1.8 min (1 face) to 8.6 min (12 faces) on 16 vCPUs (Intel Xeon), summing to 13 min.", "r²SCAN relaxation in a fixed cell, 6 runs (cell with vacuum): from 34 s (48 atoms, 9 k-points, 8 steps) to 2.6 min (192 atoms, 3 k-points, 7 steps) on 16 vCPUs (AMD EPYC), summing to 7.0 min.", "r²SCAN single point, 13 runs: from 15 s (72 atoms, 2 k-points, cell with vacuum) to 3.8 min (120 atoms, 40 k-points, cell with vacuum) on 16 vCPUs (AMD EPYC), summing to 17 min.", "r²SCAN single point, 4 runs: from 16 s (24 atoms, 36 k-points) to 43 s (24 atoms, 66 k-points) on 4 vCPUs (AMD EPYC), summing to 2.0 min.", "r²SCAN single point with band energies, 3 runs (cell with vacuum): from 45 s (72 atoms, 9 k-points, bands at 16 k-points) to 7.2 min (192 atoms, 6 k-points, bands at 11 k-points) on 16 vCPUs (AMD EPYC), summing to 9.7 min.", "r²SCAN single point with band energies, 2 runs (24 atoms, bands at 1 k-point): 11 s (18 k-points) and 13 s (3×3×3 k-mesh) on 4 vCPUs (AMD EPYC).", "HSE06 single point (24 atoms, 18 k-points): 13 s on 16 vCPUs (AMD EPYC).", "HSE06 single point, 3 runs (cell with vacuum): from 45 s (72 atoms, 2 k-points) to 2.3 min (120 atoms, 2 k-points) on 16 vCPUs (AMD EPYC), summing to 3.9 min.", "Together these used 14 vCPU-hours.", "These runs were for 4 cuts of its faces together."]}}